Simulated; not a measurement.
{"formula": "BaMoO3(SeO3)", "space_group": "P2_1/c", "property": "point defect", "of": {"defect": "O vacancy", "site": ["O", "4e", 0.1058, 0.6137, 0.0043]}, "method": {"name": "HSE06 supercell at one k-point, with the atoms held where r²SCAN left them after a search in PBEsol, and corrected for its size", "program": "VASP 6.6.1, with our DFT code for the band gap and the permittivities, and pydefect 0.10.1 for the correction", "known_error": "Seven anion vacancies' levels were 0.5 eV from measured ones on average."}, "notes": ["In such a compound of Mo, HSE06's gap may be too wide as well as too narrow, and the levels' depths err with it.", "The remaining notes are on the crystal's structure and ground state.", "In a wide-gap oxide of Ti, V, Nb, Ta, Mo or W, the gap in r²SCAN is typically 0 to 15% below the measured edge of absorption, by our tests."], "caution": "Some of these results are doubtful; see the notes after them.", "structure": {"cell": {"a": 6.274, "b": 10.217, "c": 8.399, "beta": 95.21}, "sites": [["Ba", "4e", 0.2335, 0.1906, 0.0124], ["Mo", "4e", 0.2731, 0.5793, 0.2319], ["Se", "4e", 0.2084, 0.6025, 0.8243], ["O", "4e", 0.0611, 0.0173, 0.2254], ["O", "4e", 0.0834, 0.7388, 0.7409], ["O", "4e", 0.1058, 0.6137, 0.0043], ["O", "4e", 0.3114, 0.088, 0.6982], ["O", "4e", 0.3163, 0.5894, 0.4414], ["O", "4e", 0.4927, 0.153, 0.3258]], "relaxed_in": "r²SCAN", "starting_structure": "a calculated one from the Materials Project"}, "values": {"host_band_gap_eV": 4.42, "stable_charges": [2, 1, 0], "further_charges_may_be_stable": true, "transition_levels": [{"charges": "+2/+1", "above_valence_band_eV": 1.98, "below_conduction_band_eV": 2.44}, {"charges": "+1/0", "above_valence_band_eV": 2.48, "below_conduction_band_eV": 1.95}]}, "ground_state": {"method": "r²SCAN", "program": "our DFT code", "energy_above_hull_meV_per_atom": 0, "magnetic_order": "none"}, "notes_on_the_results": {"notes": ["From another starting structure this defect rearranged the whole cell, so a lower form exists, its energies are upper limits, and its levels may be wrong.", "Charges from +2 to 0 were calculated, in a supercell of 72 atoms whose images lie 10.0 Å apart. There, at one mean-value k-point, away from Γ, VASP relaxed eight defect structures with PBEsol, and then, with r²SCAN, the best at each charge that the defect held. A relaxation stops, often at its first step in the second functional, once it is predicted to gain under 4 meV more in the first or 8 meV in the second, and that gain is counted. One that runs out of steps may have up to 50 meV left. The size correction (after Kumagai and Oba) uses a static permittivity of 10.4 to 14.5 by axis. Of two sites it is on the one that is lowest at a charge of +2, by 0.21 eV in PBEsol. Its other charges were started only there, and on another site its levels may differ. Of the six sites that O has, only three were calculated.", "VASP then ran HSE06 on three of the defect's structures and on the perfect cell, with the atoms held. Those are the states that were stable in r²SCAN or might become so, and the hybrid hasn't tested any other charge. The valence-band top is the perfect cell's highest level, moved by r²SCAN's step from its k-point to the true top, and the gap of 4.4 eV is HSE06's by our DFT code.", "As the Fermi level rises through the gap, the defect's charge goes from +2 to +1, then 0. (+2/+1) lies 1.98 eV above the valence-band top and 2.44 eV below the conduction-band bottom. (+1/0) lies 2.48 eV above the valence-band top and 1.95 eV below the conduction-band bottom. No negative state was found to be stable in the gap.", "Counting from the valence-band top, the study from r²SCAN's energies, in the same gap, has (+2/+1) at 1.84 eV; (+1/0) at 2.45 eV.", "At a charge of +2, its nearest Se (at first 1.70 Å away) moves by under 0.05 Å on average. At a charge of +1, with one unpaired electron and 56% of the atoms' spin on one Se, its nearest Se (at first 1.70 Å away) moves about 0.05 Å outwards. At a charge of 0, its nearest Se (at first 1.70 Å away) moves about 0.25 Å inwards.", "At a charge of +2, HSE06 leaves a force of 1.0 eV/Å, net of any in the perfect cell, on an atom, so that state might gain up to some tenths of an eV by relaxing.", "It didn't settle on every site, so a lower one may have been missed. No run was made at a negative charge, since the search stops where PBEsol shows no level of the defect's own for more electrons, so such a state isn't ruled out."]}, "run_times": {"this_property": ["Our DFT code, r²SCAN single point (36 atoms, 24 k-points): 34 s on 4 vCPUs (AMD EPYC).", "Our DFT code, HSE06 single point with band energies (36 atoms, 12 k-points, bands at 2 k-points): 4.0 min on 16 vCPUs (AMD EPYC).", "Our DFT code, r²SCAN single point with band energies (36 atoms, 45 k-points, bands at 4 k-points): 14 s on 16 vCPUs (AMD EPYC).", "Our DFT code, r²SCAN DFPT Γ-point phonons, permittivity and Born charges with their ground state (36 atoms, 24 k-points, further k-points of its own for the field's response): 2.3 min on 16 vCPUs (AMD EPYC).", "pydefect, finite-size charge corrections, 10 runs: 1 to 3 s each on 4 vCPUs, summing to 20 s.", "Its runs, timed or not, include those on the perfect crystal, and the semilocal search for the defect's structures."]}}